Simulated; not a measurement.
{"formula": "Si5O(PO4)6", "space_group": "R-3", "property": "point defect", "of": {"defect": "F on O's site", "site": ["O", "18f", 0.0647, 0.2092, 0.9593]}, "method": {"name": "HSE06 supercell at one k-point, with the atoms held where r²SCAN left them after a search in PBEsol, and corrected for its size", "program": "VASP 6.6.1, with our DFT code for the band gap and the permittivities, and pydefect 0.10.1 for the correction"}, "notes": ["Only the nearest neighbours are listed, so longer bonds may be left out.", "The remaining notes are on the crystal's structure and ground state.", "The gap in r²SCAN is typically 20 to 30% too narrow, by our tests."], "caution": "Some of these results are doubtful; see the notes after them.", "structure": {"cell": {"a": 7.868, "c": 24.196}, "sites": [["Si", "3a", 0, 0, 0], ["Si", "6c", 0, 0, 0.1799], ["Si", "6c", 0, 0, 0.4342], ["P", "18f", 0.0191, 0.2856, 0.9075], ["O", "3b", 0, 0, 0.5], ["O", "18f", 0.0206, 0.8188, 0.4101], ["O", "18f", 0.0647, 0.2092, 0.9593], ["O", "18f", 0.0804, 0.8742, 0.7783], ["O", "18f", 0.0828, 0.87, 0.1374]], "relaxed_in": "r²SCAN", "starting_structure": "a calculated one from the Materials Project"}, "values": {"host_band_gap_eV": 7.84, "stable_charges": [1, -1], "transition_levels": [{"charges": "+1/-1", "above_valence_band_eV": 4.83, "below_conduction_band_eV": 3.01}]}, "ground_state": {"method": "r²SCAN", "program": "our DFT code", "energy_above_hull_meV_per_atom": 0, "magnetic_order": "none"}, "notes_on_the_results": {"notes": ["Charges from +1 to −1 were calculated, in a supercell of 108 atoms whose images lie 9.3 Å apart. There, at one mean-value k-point, away from Γ, VASP relaxed 14 defect structures with PBEsol, and then, with r²SCAN, the best at each charge that the defect held. A relaxation stops, often at its first step in the second functional, once it is predicted to gain under 4 meV more in the first or 8 meV in the second, and that gain is counted. One that runs out of steps may have up to 50 meV left. The size correction (after Kumagai and Oba) uses a static permittivity of 5.0 to 5.4 by axis. Of three sites it is on the one that is lowest at a charge of +1, by 0.09 and 0.42 eV in PBEsol. Its other charges were started only there, and on another site its levels may differ. Of the five sites that O has, only three were calculated.", "VASP then ran HSE06 on three of the defect's structures and on the perfect cell, with the atoms held. Those are the states that were stable in r²SCAN or might become so, and the hybrid hasn't tested any other charge. The valence-band top is the perfect cell's highest level, moved by r²SCAN's step from its k-point to the true top, and the gap of 7.8 eV is HSE06's by our DFT code.", "As the Fermi level rises through the gap, the defect's charge goes from +1 to −1. (+1/−1) lies 4.83 eV above the valence-band top and 3.01 eV below the conduction-band bottom. It takes more than one electron at once (negative U), and there the charge 0 lies 0.62 eV higher.", "Counting from the valence-band top, the study from r²SCAN's energies, in the same gap, has (+1/−1) at 4.83 eV.", "At a charge of +1, it has 1 P at 1.57 Å, where O had 1 P at 1.51 Å and 1 Si at 1.76 Å (of which 1 Si is now 2.26 Å away), and lies 0.3 Å off the site. At a charge of −1, it has 1 Si at 1.62 Å, where O had 1 P at 1.51 Å and 1 Si at 1.76 Å (of which 1 P is now 3.00 Å away), and one P atom has moved 1.3 Å away from the defect's site.", "HSE06 often makes so wide a gap too narrow, by a few tenths of an eV or, in the widest, by over 2 eV, so levels may lie further from one edge or both than is given, and one just inside the true gap may be missed."], "on_the_method": {"known_error": "Twenty donors' levels were 0.13 eV from measured ones on average, but the eight deeper than 0.1 eV were 0.3 off and the worst 1.2."}}, "run_times": {"this_property": ["Our DFT code, r²SCAN single point (36 atoms, 25 k-points): 10 s on 4 vCPUs (AMD EPYC).", "Our DFT code, HSE06 single point with band energies (36 atoms, 16 k-points, bands at 1 k-point): 66 s on 16 vCPUs (AMD EPYC).", "Our DFT code, r²SCAN single point with band energies (36 atoms, 4×4×4 k-mesh, bands at 4 k-points): 8 s on 16 vCPUs (AMD EPYC).", "Our DFT code, r²SCAN DFPT Γ-point phonons, permittivity and Born charges with their ground state (36 atoms, 25 k-points, further k-points of its own for the field's response): 82 s on 16 vCPUs (AMD EPYC).", "pydefect, finite-size charge corrections, 15 runs: 2 to 3 s each on 4 vCPUs (AMD EPYC), summing to 39 s.", "Its runs, timed or not, include those on the perfect crystal, and the semilocal search for the defect's structures."]}}